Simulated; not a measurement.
{"material": "NiIn", "space_group": "P6/mmm (191)", "method": "Plane-wave PAW DFT in our DFT code, on a perfect, fully ordered crystal, which may really be disordered, or stable only at another pressure or temperature. The main method, r²SCAN, relaxed it at 0 K within its space group, and searched its primitive cell for a lower electronic or magnetic state. Its Fermi surface is in r²SCAN, PBEsol, LAK (the meta-GGA of Lebeda, Aschebrock and Kümmel), HSE06 and r²SCAN with spin–orbit coupling, all from that structure and any moments, with no further search. Spin–orbit coupling is left out unless it's named. The interpolated bands were cut into sheets at a row of energies, for a thermal mean at 295 K, and Chambers's formula was summed over the electrons' semiclassical orbits on them, without magnetic breakdown. Except in any section on phonons, the scattering isn't calculated. Every state is assumed to have either the same mean free path λ or the same relaxation time, whose size then cancels from the weak-field Hall coefficient.", "definitions": "The Hall tensor R is that of E = (R B) × J, and is negative for electrons. Its mean is a third of its trace. The Hall density is 1/|eR|, from that mean, and counts the carriers only for a single round pocket. ρλ is the resistivity times an equal path, and its mean is that of the mean conductivity. The Hall mobility is the size of the mean R over the mean resistivity, so in an anisotropic metal it mixes directions. It's left out where the anisotropy is extreme, or puts it above the mobility for every choice of axes. The ballistic conductance is per area of the named plane. x lies along a, y in the plane of a and b, and z at right angles to both.", "tests": "Our tests, as shares of a Hall tensor's largest component (or of 0.5e-10 m³/C, if that is more), for assumed scattering: in the main method, finer meshes and sheets moved about 4,000 metals' tensors at 0 K by a median 0.3%, about one in 100 by over 10%, and the worst by 56%. Our own sum over the triangles stands in for the orbits where the usual sheets failed, where ρλ differs over tenfold between directions, or where the tensors at 0 and 295 K lie very far apart. In PBEsol, VASP with BoltzTraP2 repeated 131 cells of up to 8 atoms within a median 2.5% for equal paths and 5% for equal times, though a tenth were over about 20% off, and the worst 73%. The finer settings moved the mean transverse magnetoresistance at 100 T nm by a median 0.3% of itself and up to 20%, where it's over 0.001%. HSE06's k-mesh is twice as coarse as the others', and neither it nor the phonons' meshes were tested.", "lab_check": "Our Hall coefficients missed their lab check, which was fixed beforehand for equal paths. In 15 nonmagnetic compounds at room temperature, two of them silicides and none an aluminide, the main method's differed from the measured ones by a median 59%, with one sign wrong, and 5 of 14 elements' signs were wrong too. For equal times the compounds' differed by 57%, with no sign wrong. With the phonons' own scattering they differed by 39%, with no sign wrong, in the 14 that gave a value. Most of the measurements are of films or were read off figures, and three doubtful ones were left out. Other studies of three of our worst misses, which we looked for only afterwards, differ from those used by up to tenfold and lie nearer to ours, so these figures may overstate our errors up to twofold.", "series": ["The In–Ni system: Hall coefficients"], "doubts": ["Some of these results are doubtful; see the notes after them."], "with_the_phonons'_scattering": {"method": "The linearised Boltzmann equation was solved at 295 K, at each functional's own 0 K lattice and without spin–orbit coupling, with harmonic phonons and their couplings from density-functional perturbation theory. It leaves out thermal expansion, anharmonicity, defects and all other scattering. The mean free path is ρλ over the resistivity, averaged over three axes.", "by_method": {"r²SCAN": {"Hall_coefficient_1e-10_m3_C": {"field along a": 1.19, "field along c": -7.93, "mean": -1.85}, "resistivity_uohm_cm": {"along a": 24.5, "along c": 3.46, "mean": 8.09}, "mean_free_path_nm": 14.7, "Hall_mobility_cm2_V_s": 23.0, "cell_lengths_A": [5.219, 5.219, 4.332]}}, "the_resistivity's_lab_check": "This method missed its lab check. At room temperature the main method differed from the measured phonon-limited resistivities of 10 compounds by a factor of 1.6 on average (7 too low). Studies of one compound can differ by 70%. It differed from 16 less certain values, most of which include defects' resistance, by a factor of 1.9 on average (15 too low)."}, "Hall_coefficient_at_295_K_for_assumed_scattering_1e-10_m3_C": {"r²SCAN": {"equal_mean_free_paths": {"field along a": 1.28, "field along c": -15.0, "mean": -4.17}, "equal_relaxation_times": {"field along a": 1.92, "field along c": -5.89, "mean": -0.685}}, "PBEsol": {"equal_mean_free_paths": {"field along a": 1.21, "field along c": -12.8, "mean": -3.48}, "equal_relaxation_times": {"field along a": 1.84, "field along c": -5.38, "mean": -0.571}}, "LAK": {"equal_mean_free_paths": {"field along a": 1.43, "field along c": -19.1, "mean": -5.4}, "equal_relaxation_times": {"field along a": 2.12, "field along c": -5.99, "mean": -0.583}}, "HSE06": {"equal_mean_free_paths": {"field along a": 1.25, "field along c": -15.2, "mean": -4.23}, "equal_relaxation_times": {"field along a": 1.64, "field along c": -4.59, "mean": -0.436}}, "r²SCAN with spin–orbit coupling": {"equal_mean_free_paths": {"field along a": 1.33, "field along c": -15.0, "mean": -4.13}, "equal_relaxation_times": {"field along a": 2.08, "field along c": -5.78, "mean": -0.54}}}, "its_mean_for_equal_paths": {"sign": "All 5 methods with a value have it negative, though they share that assumption.", "range_across_methods_1e-10_m3_C": 1.92, "as_percent_of_their_mean_size": 45.0}, "from_that_mean": {"r²SCAN": {"sign": "as of electrons", "Hall_density_1e22_per_cm3": 1.5, "Hall_density_per_atom": 0.255, "Hall_mobility_for_each_nm_of_path_cm2_V_s": 3.13}, "PBEsol": {"sign": "as of electrons", "Hall_density_1e22_per_cm3": 1.8, "Hall_density_per_atom": 0.306, "Hall_mobility_for_each_nm_of_path_cm2_V_s": 2.66}, "LAK": {"sign": "as of electrons", "Hall_density_1e22_per_cm3": 1.16, "Hall_density_per_atom": 0.197, "Hall_mobility_for_each_nm_of_path_cm2_V_s": 3.94}, "HSE06": {"sign": "as of electrons", "Hall_density_1e22_per_cm3": 1.47, "Hall_density_per_atom": 0.251, "Hall_mobility_for_each_nm_of_path_cm2_V_s": 3.14}, "r²SCAN with spin–orbit coupling": {"sign": "as of electrons", "Hall_density_1e22_per_cm3": 1.51, "Hall_density_per_atom": 0.258, "Hall_mobility_for_each_nm_of_path_cm2_V_s": 3.08}}, "by_band_in_r²SCAN_for_equal_paths": {"about": "The bands near the Fermi level, upwards in energy, but for those with next to no part. Two that a screw axis sticks together on a face of the zone count as one.", "bands": [{"percent_of_the_conductivity": 27.2, "part_of_the_mean_Hall_coefficient_1e-10_m3_C": 0.088}, {"percent_of_the_conductivity": 40.7, "part_of_the_mean_Hall_coefficient_1e-10_m3_C": -3.04}, {"percent_of_the_conductivity": 30.8, "part_of_the_mean_Hall_coefficient_1e-10_m3_C": -0.172}, {"percent_of_the_conductivity": 1.3, "part_of_the_mean_Hall_coefficient_1e-10_m3_C": -1.04}]}, "magnetoresistance": {"about": "The rise of the resistivity in a field, in % and to no finer than 0.001, for equal paths. It depends only on the field times the path. A mean is over fields and currents along x, y and z. These values have no lab check.", "transverse_mean": {"r²SCAN": {"100 T nm": 0.74, "1000 T nm": 21.0}, "PBEsol": {"100 T nm": 0.88, "1000 T nm": 22.0}, "LAK": {"100 T nm": 0.62, "1000 T nm": 20.0}, "HSE06": {"100 T nm": 0.84, "1000 T nm": 22.0}, "r²SCAN with spin–orbit coupling": {"100 T nm": 0.76, "1000 T nm": 20.0}}, "longitudinal_mean": {"r²SCAN": {"100 T nm": 0.39, "1000 T nm": 10.0}, "PBEsol": {"100 T nm": 0.47, "1000 T nm": 11.0}, "LAK": {"100 T nm": 0.31, "1000 T nm": 9.4}, "HSE06": {"100 T nm": 0.42, "1000 T nm": 11.0}, "r²SCAN with spin–orbit coupling": {"100 T nm": 0.4, "1000 T nm": 10.0}}, "in_r²SCAN_at_100_T_nm": {"field along x": {"current along x": 0.56, "current along y": 1.5, "current along z": 0.1}, "field along y": {"current along x": 1.5, "current along y": 0.6, "current along z": 0.1}, "field along z": {"current along x": 0.61, "current along y": 0.61, "current along z": 0.008}}}, "Fermi_surface": {"r²SCAN": {"rho_lambda_1e-16_ohm_m2": {"along a": 32.8, "along c": 6.08, "mean": 13.3}, "mean_speed_1e5_m_s": 7.25, "ballistic_conductance_1e15_S_m2": {"(0001)": 0.915, "(10-10)": 0.324, "(11-20)": 0.326, "(10-11)": 0.709}}, "PBEsol": {"rho_lambda_1e-16_ohm_m2": {"along a": 30.7, "along c": 6.08, "mean": 13.1}, "mean_speed_1e5_m_s": 6.79, "ballistic_conductance_1e15_S_m2": {"(0001)": 0.922, "(10-10)": 0.34, "(11-20)": 0.344, "(10-11)": 0.717}}, "LAK": {"rho_lambda_1e-16_ohm_m2": {"along a": 36.5, "along c": 6.09, "mean": 13.7}, "mean_speed_1e5_m_s": 7.44, "ballistic_conductance_1e15_S_m2": {"(0001)": 0.904, "(10-10)": 0.3, "(11-20)": 0.3, "(10-11)": 0.696}}, "HSE06": {"rho_lambda_1e-16_ohm_m2": {"along a": 33.3, "along c": 6.15, "mean": 13.5}, "mean_speed_1e5_m_s": 9.68, "ballistic_conductance_1e15_S_m2": {"(0001)": 0.913, "(10-10)": 0.332, "(11-20)": 0.33, "(10-11)": 0.699}}, "r²SCAN with spin–orbit coupling": {"rho_lambda_1e-16_ohm_m2": {"along a": 33.4, "along c": 6.08, "mean": 13.4}, "mean_speed_1e5_m_s": 7.09, "ballistic_conductance_1e15_S_m2": {"(0001)": 0.913, "(10-10)": 0.32, "(11-20)": 0.322, "(10-11)": 0.707}}}, "at_0_K": {"Hall_coefficient_1e-10_m3_C": {"r²SCAN": {"equal_mean_free_paths": {"field along a": 1.26, "field along c": -15.5, "mean": -4.32}, "equal_relaxation_times": {"field along a": 1.9, "field along c": -6.16, "mean": -0.786}}}, "largest_change_of_a_component_with_finer_meshes_and_sheets_in_r²SCAN": {"equal_mean_free_paths": {"1e-10_m3_C": 0.017, "percent_of_the_largest_component": 0.1}, "equal_relaxation_times": {"1e-10_m3_C": 0.011, "percent_of_the_largest_component": 0.2}}}, "copper_calculated_likewise": {"Hall_coefficient_at_295_K_1e-10_m3_C": {"with_the_phonons'_scattering": {"r²SCAN": -0.399, "PBEsol": -0.389, "RPBE": -0.477}, "equal_mean_free_paths": {"r²SCAN": -0.357, "PBEsol": -0.358, "LAK": -0.35, "HSE06": -0.375}, "equal_relaxation_times": {"r²SCAN": -0.452, "PBEsol": -0.453, "LAK": -0.444, "HSE06": -0.472}}, "transverse_magnetoresistance_at_100_T_nm_percent": {"r²SCAN": 0.027, "PBEsol": 0.027, "LAK": 0.027, "HSE06": 0.028}}, "structure_in_r²SCAN": {"conventional_cell": {"lengths_A": [5.2185, 5.2185, 4.3316], "angles_deg": [90.0, 90.0, 120.0]}, "primitive_vectors_A": [[5.2185, 0.0, 0.0], [-2.6093, 4.5194, 0.0], [0.0, 0.0, 4.3316]], "fractional_sites": [["Ni", 0.5, 0.0, 0.0], ["Ni", 0.0, 0.5, 0.0], ["Ni", 0.5, 0.5, 0.0], ["In", 0.0, 0.0, 0.0], ["In", 0.3333, 0.6667, 0.5], ["In", 0.6667, 0.3333, 0.5]]}, "notes_on_the_results": {"doubts": ["In HSE06 the program warned of a possible lower state, with a gap or unpaired spins, though true metals can get that warning too. None was searched for.", "In r²SCAN its ρλ differs 5.4-fold between directions, so a polycrystal's Hall coefficient can lie far from this mean."]}, "run_times": ["r²SCAN relaxation of the crystal, with a search for lower electronic states, in our DFT code (6 atoms): 85 s on 32 vCPUs (AMD EPYC 9755).", "r²SCAN Fermi sheets at 295 K, with their orbits in a magnetic field, in our DFT code (6 atoms): 278 s on 16 vCPUs (AMD EPYC).", "r²SCAN Fermi sheets at 0 K, with their orbits in a magnetic field, in our DFT code, 2 runs (6 atoms): 12 to 35 s each on 16 vCPUs (AMD EPYC, Intel Xeon).", "PBEsol Fermi sheets at 295 K, with their orbits in a magnetic field, in our DFT code (6 atoms): 149 s on 16 vCPUs (AMD EPYC).", "LAK Fermi sheets at 295 K, with their orbits in a magnetic field, in our DFT code (6 atoms): 121 s on 16 vCPUs (AMD EPYC).", "HSE06 Fermi sheets at 295 K, with their orbits in a magnetic field, in our DFT code (6 atoms): 142 s on 16 vCPUs (Intel Xeon).", "r²SCAN with spin–orbit coupling Fermi sheets at 295 K, with their orbits in a magnetic field, in our DFT code (6 atoms): 69 s on 16 vCPUs (AMD EPYC).", "r²SCAN phonons and their Hall coefficient, in our DFT code (6 atoms): 5,348 s on 32 vCPUs (AMD EPYC)."]}